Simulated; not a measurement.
{"formula": "RhPdPt", "space_group": "P3m1", "property": "magnetic moments under pressure", "method": {"name": "r²SCAN, from cells of slightly less and more volume with the shape and atoms relaxed, at 0 K", "program": "dft", "known_error": "In our tests of r²SCAN on three strongly magnetic metals, the net moment's fall with pressure was within 12% of the measured one in two of them, but three times too small in YFe₂, and in 29 crystals whose d ln m/d ln V was 1 or more, another meta-GGA found no magnetic order in half, and typically differed by a factor of two in the rest."}, "notes": ["The values leave out spin–orbit coupling.", "The remaining notes are on the crystal's structure and ground state.", "The magnetic orders were compared without spin–orbit coupling, which is strong on Rh, and can change which is lowest.", "r²SCAN can give a metal moments that are too large, or that the real one lacks, and can choose the wrong order."], "caution": "Some of these results are doubtful; see the notes after them.", "structure": {"cell": {"a": 2.744, "c": 6.776}, "sites": [["Rh", "1a", 0, 0, 0], ["Pd", "1b", "1/3", "2/3", 0.3269], ["Pt", "1c", "2/3", "1/3", 0.6696]], "relaxed_in": "r²SCAN", "starting_structure": "a calculated one from the Alexandria database"}, "values": {"log_moment_slope_with_log_volume": null, "hydrostatic_bulk_modulus_GPa": 207}, "ground_state": {"method": "r²SCAN", "program": "dft", "energy_above_hull_meV_per_atom": 45, "magnetic_order": "ferromagnetic"}, "notes_on_the_results": {"notes": ["With 2% less and more volume (steps of 0.02 in ln V), and the shape and atoms relaxed, in the same magnetic order, the pressure changes by +4.64 and −3.65 GPa, which is a bulk modulus of 207 GPa. Each 1% of volume changes a by 0.33% and c by 0.34%.", "The integral of the spin density's size, which is 0.56 μB per atom, changes by −11.60% when squeezed and by +22.32% when stretched. Those make no single slope, as where the spin state changes. The squeezed side alone gives a d ln m/d ln V of 5.80 and the stretched side 11.16, and neither counts as a result."]}, "run_times": {"this_property": ["r²SCAN relaxation in a fixed cell, 7 runs (3 atoms, 4,608 k-points, spin-polarised): from 11 s (1 step) to 45 s (3 steps) on 16 vCPUs, summing to 3.4 min."]}}